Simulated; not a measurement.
{"formula": "TiFePtAl", "space_group": "F-43m", "property": "magnetic moments under pressure", "method": {"name": "r²SCAN, from cells of slightly less and more volume with the shape and atoms relaxed, at 0 K", "program": "dft", "known_error": "In our tests of r²SCAN on three strongly magnetic metals, the net moment's fall with pressure was within 12% of the measured one in two of them, but three times too small in YFe₂, and in 29 crystals whose d ln m/d ln V was 1 or more, another meta-GGA found no magnetic order in half, and typically differed by a factor of two in the rest."}, "notes": ["The values leave out spin–orbit coupling.", "The remaining notes are on the crystal's structure and ground state.", "r²SCAN can give a metal moments that are too large, or that the real one lacks, and can choose the wrong order."], "structure": {"cell": {"a": 6.058}, "sites": [["Ti", "4a", 0, 0, 0], ["Fe", "4c", 0.25, 0.25, 0.25], ["Pt", "4d", 0.75, 0.75, 0.75], ["Al", "4b", 0.5, 0.5, 0.5]], "relaxed_in": "r²SCAN", "starting_structure": "a calculated one from the Open Quantum Materials Database"}, "values": {"log_moment_slope_with_log_volume": 2.01, "hydrostatic_bulk_modulus_GPa": 178}, "ground_state": {"method": "r²SCAN", "program": "dft", "energy_above_hull_meV_per_atom": 0, "magnetic_order": "antiferromagnetic"}, "notes_on_the_results": {"notes": ["With 2% less and more volume (steps of 0.02 in ln V), and the shape and atoms relaxed, in the same magnetic order, the pressure changes by +3.73 and −3.38 GPa, which is a bulk modulus of 178 GPa.", "The integral of the spin density's size, which is 0.62 μB per atom, changes by −3.95% when squeezed and by +4.10% when stretched, so d ln m/d ln V is 2.01."]}, "run_times": {"this_property": ["r²SCAN relaxation in a fixed cell, 5 runs (8 atoms, 768 k-points, spin-polarised, 1 step): 15 to 20 s each on 16 vCPUs (AMD EPYC), summing to 85 s."]}}